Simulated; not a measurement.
{"step": "CH2NC* → CH2* + CN*", "face": "η₂-CuAl(001)", "about": "Part of a network of reactions for the thermal atomic layer deposition of CuAl on itself. The slab was cut from the crystal at rev-vdW-DF2's lattice (a = 12.064, b = 4.085, c = 6.914 Å), and is 11.3 Å thick, with its lowest 70% of atoms held and Al and Cu outermost. That cell is monoclinic, with β = 124.9°. In rev-vdW-DF2 it had the lowest surface energy of 43 endings of 6 low-index faces that aren't polar, each in its smallest cell, at chemical potentials midway between those of the film's equilibria with its two neighbouring solids. In rev-vdW-DF2's tests of this slab with Cl, CO and an adatom, a finer k-mesh than the energies' moved an energy of adsorption by up to 0.02 eV (1.6%), a wider cell (where the site was the same) by 0.01 eV (1.1%), and more held layers by 0.05 eV (3.6%), where the percentages are of those energies' mean size. The film is taken to be this form of the crystal, though it may grow in another, or be amorphous.", "method": "Plane-wave PAW DFT in our DFT code. rev-vdW-DF2 made the structures and vibrations, from starts that learned potentials proposed, and r²SCAN+rVV10, optB88-vdW and RPBE are single points on those structures. optB88-vdW is close kin to rev-vdW-DF2, so their agreement shows little, and RPBE has no dispersion, so it binds large fragments too weakly. A star marks what is adsorbed. Each fragment is alone in its cell on a clean face, where a film that grows is crowded and rough. Energies are electronic, with no zero-point energy unless they say so. The slab is Al60Cu55, with its lowest 80 atoms held, in a cell of 1.23 nm² by 27.5 Å, with a dipole correction. Its k-mesh is 2×2 shifted for structures and 3×3 shifted for energies, which are extrapolated from a Gaussian smearing of 0.2 eV. Each energy had a search for lower electronic states. rev-vdW-DF2's also tested for a magnet, and the other methods have spin only where it found one. Wavenumbers are with the slab held still, so by the reduced mass the stretch of a bond to one of its atoms is too low, by up to about half where that atom is much the lighter. Reactants and products are each at their lowest found, and apart, from runs that aren't among those timed here. Atoms count as bonded within 1.22 times the sum of their covalent radii plus 0.1 Å, and hollows of different stacking aren't told apart.", "search": "The learned potential PET-MAD began 18 scans and 40 guesses with the bonds half made, and refined the lowest, which it also tried at 24 other places. Another learned potential climbed from 32 copies of the lowest tops. DFT tried 3 of the lowest paths, and a lower one may exist. Moves between sites and conformers are taken to be faster than the step. One calculator jumped between all these structures, which is the likely cause of any warning on its trajectory's energy.", "known_errors": ["Against 15 barriers of small molecules on Ru, Rh, Ir and NiAl, derived from measurements (three are those of functionals that match molecular beams, one of them RPBE), the mean absolute error was 0.41 eV (46% of the mean size) in rev-vdW-DF2, 0.50 (55%) in r²SCAN+rVV10, 0.35 (39%) in optB88-vdW and 0.16 (18%) in RPBE. On average rev-vdW-DF2 put the 7 from the gas 0.56 eV (77%) too low, the 5 splittings on the surface 0.29 eV (31%) too low and the 3 recombinations 0.28 eV (22%) too high. In rev-vdW-DF2, 29 differences between them of over 0.2 eV (0.87 on average) were 58% off, and 86% had the right sign. So rev-vdW-DF2 missed our pass mark (0.2 eV and 25%, with differences under 50% off and 85% right in sign). RPBE met it. Trends between faces are barely tested. No measured case had a halogen, a precursor or a large ligand, or was on Mo or a silicide.", "A random 162 steps were searched again on PET-MAD alone, about three times as hard and from another seed. In rev-vdW-DF2 its top was over 0.1 eV lower (about 14% of a typical barrier) in 24, and that much higher in 11. Only 10 of the lower ones were converged saddles that lead to the products, and those were at most 0.5 eV lower.", "As a test of the program alone, VASP made r²SCAN+rVV10 single points on the same structures for 1099 steps of smaller fragments without spin. Its barriers differed from our DFT code's by a mean 0.004 eV (0.6% of their mean size), and by at most 0.03."], "outcome": "The top is a saddle that was converged on DFT's forces, with a negative curvature along its mode. DFT relaxations from its two sides gave the structures before and after it. Those could stop at 0.05 eV/Å, so either may be a shelf and no true minimum.", "top_above_the_reactants_eV": {"rev-vdW-DF2": 1.22, "r²SCAN+rVV10": 1.16, "optB88-vdW": 1.08, "RPBE": 1.05, "range": "0.17 eV, 15% of their mean size (0.14 eV without RPBE)"}, "reaction_energy_eV": {"rev-vdW-DF2": -0.59, "r²SCAN+rVV10": -0.55, "optB88-vdW": -0.78, "RPBE": -0.81, "range": "0.26 eV, 38% of their mean size (0.23 eV without RPBE)", "signs": "agree"}, "rates": {"about": "By transition-state theory, at kT/h over the highest in free energy of the top and the two sides, with no tunnelling, diffusion or count of equivalent paths. Where two fragments meet, a constant is per site, and is to be multiplied by both coverages. The adsorbate's atoms vibrate harmonically on a rigid slab, with imaginary modes and those under 50 cm⁻¹ raised to that, which understates the entropy of what is loosely bound.", "°C": [200, 300, 400], "forward": {"rev-vdW-DF2_zero_point_change_to_the_top_eV": -0.13, "rev-vdW-DF2_prefactor_over_the_top_at_300_°C_per_s": "6.0e+13", "log10_rate_constant_per_s": {"rev-vdW-DF2": [2.0, 4.1, 5.7], "r²SCAN+rVV10": [2.6, 4.7, 6.2], "optB88-vdW": [3.4, 5.3, 6.7], "RPBE": [3.8, 5.7, 7.0], "range": [1.8, 1.6, 1.3], "range_without_RPBE": [1.4, 1.2, 1.0]}}, "backward": {"rev-vdW-DF2_zero_point_change_to_the_top_eV": -0.03, "rev-vdW-DF2_prefactor_over_the_top_at_300_°C_per_s": "7.7e+12", "log10_rate_constant_per_s": {"rev-vdW-DF2": [-6.2, -2.8, -0.5], "r²SCAN+rVV10": [-5.0, -1.9, 0.4], "optB88-vdW": [-6.7, -3.2, -0.8], "RPBE": [-6.6, -3.2, -0.8], "range": [1.7, 1.3, 1.2], "range_without_RPBE": [1.7, 1.3, 1.2]}}}, "in_rev-vdW-DF2": {"apart": {"CH2NC*": "C to 2 Al and 1 Cu; N to 1 Al; C to 1 Al", "CH2*": "C to 2 Al", "CN*": "C to 1 Al; N to 1 Al"}, "along_the_path": {"before": {"eV_against_the_top_on_the_structures_mesh": -0.88, "parting_N2–C3_Å": 1.45, "bonded": "C to 2 Al; N to 1 Al; C to 1 Al"}, "top": {"eV_against_the_top_on_the_structures_mesh": 0.0, "parting_N2–C3_Å": 2.19, "bonded": "C to 2 Al; N to 1 Al; C to 1 Al"}, "after": {"eV_against_the_top_on_the_structures_mesh": -1.15, "parting_N2–C3_Å": 4.54, "bonded": "C to 1 Al; N to 1 Al; C to 1 Al and 1 Cu"}}, "at_the_top": {"bonds_to_the_slab_Å": {"C1–Al(s)": [2.0, 2.52], "N2–Al(s)": [2.02], "C3–Al(s)": [1.96]}, "own_bonds_Å": {"C1–N2": 1.21, "C3–H4": 1.1, "C3–H5": 1.1}, "bader_charge_e": -1.77, "bader_charges_e": {"C1": 0.27, "N2": -1.42, "C3": -0.67, "H4": 0.02, "H5": 0.03}, "work_function_eV": {"clean": 4.09, "with_it": 4.27}, "moment_of_the_cell_μB": 0.48, "largest_move_of_a_slab_atom_Å": 0.38, "wavenumbers_cm-1": "320i 129 142 228 314 340 380 497 547 601 803 1325 1759 2979 3068", "structure_Å": "C1 0.00 0.00 1.50; N2 1.16 0.12 1.81; C3 2.25 -1.78 2.04; H4 3.19 -1.39 2.46; H5 1.55 -2.06 2.84; Al(s) 1.87 1.00 0.15; Al(s) -1.40 -0.56 0.18; Al(s) 2.10 -2.53 0.24"}}, "run_times": ["a search for a fragment's poses with the learned potential PET-MAD (120 atoms): 497 s on 16 vCPUs (Intel Xeon).", "a search for a step's saddles with the learned potential PET-MAD (120 atoms): 2,531 s on 16 vCPUs (Intel Xeon).", "rev-vdW-DF2 search for a saddle and its ends in our DFT code, with the learned potential PET-MAD choosing the steps, 2 runs (120 atoms): 516 to 1,020 s each on 16 vCPUs (AMD EPYC, Intel Xeon).", "rev-vdW-DF2 relaxation of a slab in our DFT code (115 atoms): 109 s on 16 vCPUs (Intel Xeon).", "rev-vdW-DF2 single point on a slab in our DFT code, with a search for lower electronic states, 3 runs (115 to 120 atoms): 61 to 1,424 s each on 16 vCPUs (Intel Xeon).", "r²SCAN+rVV10 single point on a slab in our DFT code, with a search for lower electronic states (115 atoms): 171 s on 16 vCPUs (AMD EPYC).", "optB88-vdW single point on a slab in our DFT code, with a search for lower electronic states (115 atoms): 266 s on 16 vCPUs (Intel Xeon).", "RPBE single point on a slab in our DFT code, with a search for lower electronic states (115 atoms): 43 s on 16 vCPUs (AMD EPYC).", "searches for saddles and their ends with a learned potential, and not DFT (120 atoms): 25 s on one shared H100.", "r²SCAN+rVV10 single point on a slab in our DFT code, with a search for lower electronic states (120 atoms): 525 s on 32 vCPUs (Intel Xeon).", "optB88-vdW single point on a slab in our DFT code, with a search for lower electronic states (120 atoms): 722 s on 32 vCPUs (Intel Xeon).", "RPBE single point on a slab in our DFT code, with a search for lower electronic states (120 atoms): 217 s on 32 vCPUs (AMD EPYC).", "rev-vdW-DF2 force constants of an adsorbate by finite differences in our DFT code (120 atoms): 1,451 s on 16 vCPUs (Intel Xeon)."]}